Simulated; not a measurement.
{"formula": "RbKTeO4", "space_group": "Ama2", "property": "Bader charges", "method": {"name": "r²SCAN, with Bader's analysis of the density", "program": "our DFT code", "known_error": "In our tests on over 100 crystals, our DFT code's and VASP's mean charges of an element differed by 0.01 e in the median, and by about 0.3 e at most, in perchlorates, where our DFT code's match a calculation with all the electrons."}, "notes": ["A Bader charge is not an oxidation state: in a salt it's usually smaller, and in an alloy it also counts how the atoms share the space.", "Our own script averages the atoms' charges, and gives any maximum of the density on a bond between two like atoms of a non-metal or metalloid to those atoms.", "The values leave out spin–orbit coupling.", "The remaining notes are on the crystal's structure and ground state.", "The gap in r²SCAN is typically 20 to 30% too narrow, by our tests."], "structure": {"cell": {"a": 8.366, "b": 10.69, "c": 6.532}, "sites": [["Rb", "4b", 0.25, 0.1916, 0], ["K", "4a", 0, 0, 0.4931], ["Te", "4b", 0.25, 0.3453, 0.4861], ["O", "4b", 0.25, 0.4375, 0.722], ["O", "4b", 0.25, 0.4531, 0.2685], ["O", "8c", 0.0748, 0.2455, 0.4715]], "relaxed_in": "r²SCAN", "starting_structure": "a calculated one, made by putting other elements into a structure from the Materials Project or the Crystallography Open Database and relaxing it with the learned potential PET-OMat"}, "values": {"mean_charges_e": {"Rb": 0.88, "K": 0.89, "Te": 3.11, "O": -1.22}, "mean_basin_volumes_Å3": {"Rb": 27.1, "K": 21.0, "Te": 13.3, "O": 20.9}}, "ground_state": {"method": "r²SCAN", "program": "our DFT code", "energy_above_hull_meV_per_atom": 29, "magnetic_order": "none"}, "run_times": {"this_property": ["Our DFT code, r²SCAN single point with Bader charges (14 atoms, 144 k-points): 51 s on 4 vCPUs (Intel Xeon)."]}}